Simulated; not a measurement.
{"formula": "TaMo6", "space_group": "C2/m", "property": "plasma frequency and Fermi velocity", "method": {"name": "r²SCAN", "program": "The DFT code and BoltzTraP2 26.3.1", "known_error": "In our tests on 28 metals, its plasma frequencies missed the measured ones by 13% in the median and were mostly too high, most of all in the magnets Fe and FeSn, at 1.7 and 2.6 times the measured."}, "notes": ["BoltzTraP2 interpolated the bands from 3883 irreducible k-points. The sums over the Fermi surface are at 300 K, without spin–orbit coupling. The plasma frequency is Drude's, unscreened. All electrons are taken to have one mean free path λ, which isn't calculated. Correlations that make electrons heavier are left out."], "caution": "The crystal's structure or ground state is in some doubt; see the notes after the results.", "structure": {"cell": {"a": 9.51, "b": 4.483, "c": 5.255, "beta": 95.65}, "sites": [["Ta", "2a", 0, 0, 0], ["Mo", "4i", 0.1434, 0, 0.5671], ["Mo", "4i", 0.2873, 0, 0.1422], ["Mo", "4i", 0.4281, 0, 0.7108]], "relaxed_in": "r²SCAN", "starting_structure": "a calculated one from the Alexandria database"}, "values": {"plasma_frequency_eV": 7.11, "rms_fermi_velocity_1e5_m_per_s": 8.1, "resistivity_times_mean_free_path_1e-16_ohm_m2": 8.3, "lowest_plasma_frequency_eV": 7.01, "highest_plasma_frequency_eV": 7.2, "resistivity_times_mean_free_path_along_best_axis_1e-16_ohm_m2": 8.12, "resistivity_times_mean_free_path_along_worst_axis_1e-16_ohm_m2": 8.43}, "ground_state": {"method": "r²SCAN", "program": "dft", "energy_above_hull_meV_per_atom": 6, "magnetic_order": "none"}, "notes_on_the_results": {"notes": ["The plasma frequency is 7.20 eV along b, 7.13 at 19° from the normal to the ab plane and 7.01 at 19° from a, with a root mean square of 7.11. On their own k-mesh, these sums have 0.47 states per eV and atom at the Fermi level.", "The resistivity times λ is 8.12 × 10⁻¹⁶ Ω m² at 24° from [101], 8.35 at 8° from [10−1] and 8.43 along b, with a harmonic mean of 8.30.", "The remaining notes are on the crystal's structure and ground state.", "Another structure of this formula, one from Alexandria in space group I4/mmm, lies 6 meV per atom below the crystal."]}, "run_times": {"this_property": ["r²SCAN single point with band energies, 9 runs (7 atoms, 384 k-points): from 14 s (bands at 320 k-points) to 35 s (bands at 1,295 k-points) on 16 vCPUs (Intel Xeon), summing to 3.0 min.", "BoltzTraP2, band interpolation and Boltzmann transport, 3 runs (7 atoms, 5 bands): from 13 s (550 irreducible k-points) to 21 s (1,411 irreducible k-points) on 4 vCPUs (AMD EPYC), summing to 49 s.", "BoltzTraP2, band interpolation and Boltzmann transport (7 atoms, 5 bands, 3,883 irreducible k-points): 35 s on 32 vCPUs (AMD EPYC).", "Together these used 71 vCPU-minutes."]}}